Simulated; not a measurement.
{"formula": "HfPoSe4", "space_group": "P2/m", "property": "Bader charges", "method": {"name": "r²SCAN+rVV10, with Bader's analysis of the density", "program": "our DFT code", "known_error": "In our tests on over 100 crystals, our DFT code's and VASP's mean charges of an element differed by 0.01 e in the median, and by about 0.3 e at most, in perchlorates, where our DFT code's match a calculation with all the electrons."}, "notes": ["Sites are numbered by element in the order of the structure's list, and are given only where an element's atoms differ by 0.05 e or more.", "A Bader charge is not an oxidation state: in a salt it's usually smaller, and in an alloy it also counts how the atoms share the space.", "Our own script averages the atoms' charges, and gives any maximum of the density on a bond between two like atoms of a non-metal or metalloid to those atoms.", "The values leave out spin–orbit coupling.", "The remaining notes are on the crystal's structure and ground state.", "Nearly all the compounds of Po from which the hull is built are copies of like elements' compounds, so a missing competing phase is likelier than usual.", "Without spin–orbit coupling, the gap in r²SCAN+rVV10 of a compound of Pb, Bi or Po can be far wider than the real one, as it is in PbTe and Bi₂Te₃.", "With spin–orbit coupling a gap in r²SCAN+rVV10 is usually too narrow, so it needn't be nearer the real one than the gap without."], "structure": {"cell": {"a": 6.201, "b": 3.884, "c": 6.878, "beta": 90.76}, "sites": [["Hf", "1a", 0, 0, 0], ["Po", "1f", 0, 0.5, 0.5], ["Se", "2m", 0.2621, 0, 0.3141], ["Se", "2n", 0.2506, 0.5, 0.8501]], "relaxed_in": "r²SCAN+rVV10", "starting_structure": "a guess, made by putting other elements into another crystal's structure, with its cell estimated from like compounds, by learned potentials and a fit to DFT's volumes"}, "values": {"mean_charges_e": {"Hf": 2.1, "Po": 1.18, "Se": -0.82}, "charges_of_unlike_sites_e": {"Se1": -0.73, "Se2": -0.91}, "mean_basin_volumes_Å3": {"Hf": 13.4, "Po": 22.8, "Se": 32.4}}, "ground_state": {"method": "r²SCAN+rVV10", "program": "our DFT code", "energy_above_hull_meV_per_atom": 0, "magnetic_order": "none"}, "run_times": {"this_property": ["Our DFT code, r²SCAN+rVV10 single point with Bader charges (6 atoms, 216 k-points): 42 s on 4 vCPUs (Intel Xeon)."]}}